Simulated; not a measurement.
{"formula": "TbB2", "space_group": "P6/mmm", "property": "relaxed structure and ground state", "method": {"name": "revPBE+D3", "program": "our DFT code", "in_general": "The crystal is relaxed with density functional theory in our DFT code, a plane-wave PAW code, using revPBE+D3, with spin. That is revPBE, a GGA functional, with the D3(BJ) correction for dispersion forces. DFT starts from a learned potential's guess (PET-MAD or PET-OMat) where that lies near the starting structure, and from the starting structure too where the guess goes far. A few collinear magnetic orders are tried wherever a moment survives, and the relaxation keeps the starting symmetry unless such an order lowers it. All this is at 0 K, for perfectly ordered crystals, without zero-point energy, spin–orbit coupling or a Hubbard U.", "caveats": ["Holding 4f in the core can leave false steps in formation energy against La and Lu, which keep it in the valence. We haven't measured them in revPBE+D3. A frozen 4f shell overstates the lanthanides' contraction. In our r²SCAN tests against measured cells, insulators' volumes were typically 2% too large with Pr or Nd and 1 to 2% too small with Dy to Tm, against 0.5% too large with Y, La or Lu.", "Our PAW files hold the 4f electrons of Tb in the core, as those of a trivalent ion, so its 4f moments and levels are left out unless a method treats that shell by name."]}, "notes": ["Tb is calculated as trivalent, with its 4f electrons held in the core, so their moment and levels are left out. Its PAW file is pslibrary's, regenerated by Quantum ESPRESSO 7.5's atomic code with an added f projector that was set by agreement with VASP.", "Holding 4f in the core can leave false steps in formation energy against La and Lu, which keep it in the valence. We haven't measured them in revPBE+D3. A frozen 4f shell overstates the lanthanides' contraction. In our r²SCAN tests against measured cells, insulators' volumes were typically 2% too large with Pr or Nd and 1 to 2% too small with Dy to Tm, against 0.5% too large with Y, La or Lu."], "values": {"volume_Å3_per_atom": 11.89, "density_g_per_cm3": 8.41, "formation_energy_eV_per_atom": -0.621, "band_gap_eV": 0.0, "magnetic_order_without_4f_moments": "none"}, "structure": {"cell": {"a": 3.261, "c": 3.873}, "sites": [["Tb", "1a", 0, 0, 0], ["B", "2d", "1/3", "2/3", 0.5]], "relaxed_in": "revPBE+D3", "starting_structure": "a measured one from the Crystallography Open Database", "before_relaxation": {"space_group": "P6/mmm", "cell": {"a": 3.296, "c": 3.889}, "sites": [["Tb", "1a", 0, 0, 0], ["B", "2d", "1/3", "2/3", 0.5]]}}, "measured": ["Measured at an unlisted temperature: a = 3.296 Å and c = 3.889 Å (High Temperatures-High Pressures 22, 453, 1990; COD 1510844). The relaxed volume is 2.5% smaller."], "notes_on_the_results": {"notes": ["Relaxed TbB₂: space group P6/mmm, 3 atoms in the primitive cell, 11.89 Å³ per atom, 8.41 g/cm³", "Neighbours: Tb has 12 B at 2.70 Å and 6 Tb at 3.26 Å. B has 3 B at 1.88 Å and 6 Tb at 2.70 Å.", "Formation energy: −0.621 eV per atom, from hcp Tb (space group P6_3/mmc) and α-rhombohedral B (space group R-3m).", "Magnetism: no moments. No lower state came from starting with parallel spins. Tb's 4f moment is left out, since its 4f electrons are held in the core.", "Band gap (revPBE+D3): none, so it is a metal. The density of states at the Fermi level, averaged over about 0.1 eV, is 0.40 per eV per atom."]}, "run_times": {"this_calculation": ["Our DFT code, revPBE+D3 single point, 4 runs (3 atoms): from 1 s (294 k-points, spin-polarised) to 2 s (1,089 k-points, spin-polarised, light settings) on 4 vCPUs (AMD EPYC), summing to 5 s.", "Our DFT code, revPBE+D3 relaxation, 2 runs (3 atoms): 3 s (1,210 k-points, 6 steps) and 8 s (6,800 k-points, 5 steps) on 4 vCPUs (AMD EPYC).", "Our DFT code, revPBE+D3 single point with band energies (3 atoms, 1,440 k-points, bands at 414 k-points): 2 s on 4 vCPUs (AMD EPYC).", "s-dftd3, D3 dispersion energies at several volumes (3 atoms): 1 s on 4 vCPUs (AMD EPYC).", "Together these used 76 vCPU-seconds."]}}